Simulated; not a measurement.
{"formula": "Cu3MnTe2S2", "space_group": "Cmm2", "property": "plasma frequency and Fermi velocity", "method": {"name": "r²SCAN", "program": "The DFT code and BoltzTraP2 26.3.1", "known_error": "In our tests on 28 metals, its plasma frequencies missed the measured ones by 13% in the median and were mostly too high, most of all in the magnets Fe and FeSn, at 1.7 and 2.6 times the measured."}, "notes": ["BoltzTraP2 interpolated the bands from 479 irreducible k-points. The sums over the Fermi surface are at 300 K, without spin–orbit coupling. The plasma frequency is Drude's, unscreened. All electrons are taken to have one mean free path λ, which isn't calculated. Correlations that make electrons heavier are left out.", "These are the figures of the magnetic order that is given, and can change much with that order.", "The remaining notes are on the crystal's structure and ground state.", "Without a U, r²SCAN can turn an insulating sulfide or selenide with moments into a metal, as r²SCAN did GaV₄S₈ in our tests, though most such metals had no gap in HSE06 either.", "r²SCAN can give a metal moments that are too large, or that the real one lacks, and can choose the wrong order."], "structure": {"cell": {"a": 7.793, "b": 8.172, "c": 5.597}, "sites": [["Cu", "2a", 0, 0, 0], ["Cu", "4c", 0.25, 0.25, 0.4546], ["Mn", "2a", 0, 0, 0.4834], ["Te", "4d", 0.2728, 0, 0.7405], ["S", "4e", 0, 0.2211, 0.2511]], "relaxed_in": "r²SCAN", "starting_structure": "a calculated one, made by putting other elements into a structure from the Materials Project or the Crystallography Open Database and relaxing it with the learned potential PET-OMat"}, "values": {"plasma_frequency_eV": 2.06, "rms_fermi_velocity_1e5_m_per_s": 3.19, "resistivity_times_mean_free_path_1e-16_ohm_m2": 40.0, "lowest_plasma_frequency_eV": 1.56, "highest_plasma_frequency_eV": 2.77, "resistivity_times_mean_free_path_along_best_axis_1e-16_ohm_m2": 24.0, "resistivity_times_mean_free_path_along_worst_axis_1e-16_ohm_m2": 61.9, "spin_polarisation_of_current_percent": 86}, "ground_state": {"method": "r²SCAN", "program": "dft", "energy_above_hull_meV_per_atom": 76, "magnetic_order": "ferromagnetic"}, "notes_on_the_results": {"notes": ["The plasma frequency is 2.77 eV along a, 1.62 along c and 1.56 along b, with a root mean square of 2.06.", "The resistivity times λ is 24.0 × 10⁻¹⁶ Ω m² along a, 58.4 along c and 61.9 along b, with a harmonic mean of 40.0.", "The mean plasma frequency is 1.99 eV for the majority spin and 0.54 eV for the minority spin, which add in squares. In these sums the two spins have 0.31 and 0.04 states per eV and atom, with root-mean-square velocities of 3.28 and 2.43 × 10⁵ m/s. With one relaxation time, the current's spin polarisation is 86%, in favour of the majority spin."]}, "run_times": {"this_property": ["r²SCAN single point with band energies, 5 runs (8 atoms, 576 k-points, spin-polarised): from 32 s to 99 s (both of those: bands at 320 k-points) on 16 vCPUs, summing to 4.8 min.", "BoltzTraP2, band interpolation and Boltzmann transport, 3 runs (8 atoms, 10 bands): from 4 s (76 irreducible k-points) to 7 s (479 irreducible k-points) on 4 vCPUs (AMD EPYC), summing to 15 s.", "Together these used 78 vCPU-minutes."]}}